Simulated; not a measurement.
{"title": "HF breaking the Ge–Ge dimer bond of (*Ge)₂(*GeH)Ge(OH), with a second HF as the proton's relay, on Ge(100)-(2×1), with one OH and one H on each dimer, and every OH on the same side of the row, at site 2", "sort": "cleavage of a dimer bond", "process": "chemical etching, by neutral molecules or atoms in a vacuum, with no ions, light or solvent", "equation": "(*Ge)₂(*GeH)Ge(OH) + HF(g) + HF(g) → (*Ge)₂GeF(OH) + *GeH₂ + HF(g)", "notation": "A star marks an atom that is bound to the rest of the solid, a dot a dangling bond, and (g) one molecule or atom in the gas.", "surface": "Ge(100)-(2×1), with one OH and one H on each dimer, and every OH on the same side of the row.", "molecules": ["HF, hydrogen fluoride"], "series": [{"series": "A molecule breaks one of a surface atom's bonds (the etchant: HF; the surface: Ge(100)-(2×1), with one OH and one H on each dimer, and every OH on the same side of the row; the site: 2; the bond: to *GeH (a dimer bond); the atom's end groups: (OH); the atom's bonds to the solid: 3)", "what_changes": "the proton's relay", "here": "HF"}, {"series": "A molecule breaks one of a surface atom's bonds (the etchant: HF; the proton's relay: HF; the surface: Ge(100)-(2×1), with one OH and one H on each dimer, and every OH on the same side of the row; the site: 2; the atom's end groups: (OH); the atom's bonds to the solid: 3; the kind of bond: one to the solid)", "what_changes": "the bond", "here": "to *GeH (a dimer bond)"}, {"series": "A molecule breaks one of a surface atom's bonds (the etchant: HF; the proton's relay: HF; the atom's end groups: (OH); the atom's bonds to the solid: 3; the kind of bond: one to the solid)", "what_changes": "the surface and its site, and where an atom has unlike bonds the one that breaks", "here": "Ge(100)-(2×1), with one OH and one H on each dimer, and every OH on the same side of the row; site 2; (*Ge)₂(*GeH)Ge(OH); bond to *GeH (a dimer bond)"}], "method": {"slab": "The slab was cut from the bulk crystal, with 7 atomic layers and an H-capped back. The lowest 2 layers and their H are held. The best arrangements from annealing with the learned potential PET-MAD-S were at most 0.01 eV lower in DFT. For this record DFT relaxed all but the 32 held atoms of the slab's 84 (Ge₅₆H₂₄O₄), in a periodic cell of 11.31 by 11.31 Å at 90° (1.28 nm²) that is 27.5 Å high. The cell's sides and the held atoms' places were set beforehand, with our DFT code, another plane-wave PAW code.", "dft": "Plane-wave PAW DFT in VASP 6.6.1, with a cutoff of 500 eV, a 2×2 mesh of k-points shifted from Γ by 0.5 and 0.5 of a step, Gaussian smearing of 0.01 eV and a dipole correction. Each gas is one molecule in a box, at the same cutoff. The PAW datasets are VASP's F_GW_new, Ge_GW, Ge_d, H_GW and O_GW_new, whose projectors are applied in real space on slabs. Of an element's two, the one with the d shell as valence is for its atoms in the bonds that the search named, those that leave, those bound to N, O or F before the step, and a gas's. Structures were converged on r²SCAN+rVV10's own forces, to 0.03 eV/Å unless a doubt says otherwise, by our optimiser, in which a learned potential only chooses the next point. A few later relaxations took BFGS steps instead. Each energy is then a single point from a fresh start, with its total moment held at a whole number. Where a closed shell on a slab had orbitals that polarise easily, or a narrow gap, a start with opposed moments was tried too, and a triplet if that won, if the gap was narrow or, in r²SCAN+rVV10, if one atom had filled and empty levels close together. A molecule with a small gap was tried at other total moments. Other methods began from r²SCAN+rVV10's moments, and on a slab kept an open shell's total. The lowest state is given, and that search can miss a lower one. The values in HSE06-D3(BJ), rev-vdW-DF2 and RPBE are such single points on r²SCAN+rVV10's structures, and not those methods' own minima or saddles. RPBE has no dispersion term, so can put a state that dispersion binds, as it does a large adsorbed molecule, far too high. Short launches in RPBE start each run, seed its spins, and print the charges of r²SCAN+rVV10's orbitals, which they then hold still. Their energies and forces, of which VASP can warn, aren't used. HSE06's exact exchange is on VASP's coarser grid (PRECFOCK = Fast), which by an estimate puts about 1% of such cases off by 0.02 to 0.05 eV, or over 10% of a small value.", "search": "Paths were searched with the potential PET-MAD (PET-MAD-S 1.6, learned from r²SCAN without spin), with D3(BJ) added. From 1 choice of reacting atoms it relaxed 189 poses with the bonds half made, tried to climb from 18 of them to saddles, and drove the bonds from 16 other starts, and found 10 paths, repeats included. 6 of the lowest paths were then tried in DFT. The record gives one that runs downhill from the gas if there is one, and otherwise the lowest, preferring those without side reactions. Each saddle has a negative curvature in DFT, and was followed down on both sides. A lower path, or another reaction altogether, may exist. Any barrier between the gas and the path's start wasn't searched for in DFT. Beside those counts, a second search from 29 new starts, with another learned potential, offered DFT two further paths. The lowest product was also sought by a second search, from new starts. Adsorbed forms were then sought again, by 236 relaxations on PET-MAD, this time also keeping those in which a proton passes to a base. DFT relaxed none of the new forms. DFT also relaxed an adsorbed form that an earlier search had met on this surface, for this step or another. That gave the adsorbed complex.", "clusters": "A value “on a cluster” is the slab's in HSE06-D3(BJ), plus the named method's less HSE06-D3(BJ)'s on H16F2Ge9O, which is cut from each structure around the reacting atoms, with H on its 12 cut bonds. A gas is its own cluster. Those runs are PySCF's, all-electron and scalar-relativistic (X2C), with density fitting and no counterpoise correction. The functionals are in x2c-TZVPPall with added diffuse functions, and the VV10 and rVV10 terms are evaluated on densities that were converged without them. Whatever the cluster leaves out, such as most of a molecule's binding by dispersion, stays the hybrid's. As a test of the cut, the change from r²SCAN+rVV10 to HSE06-D3(BJ) in the barrier differs by 0.01 eV between cluster and slab, or 0% of that value. In six steps of deposition, ωB97M-V's values on a cluster lay a mean 0.07 eV (6%) from its values on the whole slab in our DFT code, mostly binding more, and 0.19 eV (25%) for one adsorption.", "zero_point_terms": "They are harmonic, from the vibrations of 13 atoms at and around the reacting bonds, with all the others held. DFT's are from central differences of 0.03 Å, which soften the turning of an X–H, so that a free H₂'s or HF's reads up to about 200i cm⁻¹. "}, "known_errors": ["Where 17 saddles from the same search were set against experiments, mostly for small molecules on silicon and metals, r²SCAN+rVV10's energy from the gas was off by 0.38 eV on average (70% of their mean size), and too low in 16. Against seven measured activation energies of eliminations from silanes, halodisilanes and germanes in the gas, r²SCAN+rVV10 with zero-point terms was off by 0.18 eV on average (8%), and missed our mark on the changes between like reactions (0.28 eV off, or about 100% of their mean size). On those molecules ωB97M-V (7%) and CCSD(T) (5%) met our marks. The highest step of one atom's removal didn't predict the measured activation energies of eight whole etches of Si and SiO₂, and missed our mark. Three of those, all by halogens or their atoms, had a stage for which no path to a stable product was found, and the other five were off by 0.8 eV on average (about 80%). These checks, and any counts of repeated searches, are from calculations in our DFT code, another code. The quickest 26 of 28 steps that were searched afresh in both codes had the same sort of outcome, though in one a search found only a part of the path. Their r²SCAN+rVV10 barriers and other energies differed by a mean 0.018 eV (under 2%), and by at most 0.05 eV but for two reaction energies (0.13 and 0.28 eV), whose searches probably found different products. The other 2 weren't compared.", "In a random 44 steps with a whole barrier, a harder search from another seed moved that by a mean 0.04 eV (3%), and lowered no highest saddle by over 0.05 eV, but in two it found only a barrier 0.3 or 0.5 eV (5 or 48%) higher. Of eight with a partial or stray path, it lowered one by 1.05 eV (75% of those barriers' mean). Of 11 with no barrier, it gave a saddle in one. ", "Energies are electronic ones, extrapolated to no smearing, with no zero-point, thermal or entropy terms and no spin–orbit coupling. They hold for this slab and coverage, and the slab's size wasn't varied for this case.", "A lower adsorbed form may still lie nearby. "], "reacting_bonds": {"mechanism_searched": "The reacting Ge atom gains F, and the Ge atom from which it parts gains H. The proton goes by way of a second HF, which takes it and gives up one of its own.", "site_and_mechanism": "by a relay", "bonds_to_form": ["Ge49–F85", "F87–H86", "Ge52–H88"], "bonds_to_break": ["F85–H86", "F87–H88", "Ge49–Ge52"]}, "outcome": "Two saddles were found on the path. On its path the second molecule reacts by itself, and relays no proton, and the first only takes its place afterwards.", "values": [{"quantity": "barrier", "definition": "The energy of saddle 1 less that of the adsorbed complex. It's the path's largest rise from a minimum to a later saddle. The path itself starts 0.28 eV above the latter, and no barrier between those two was calculated.", "eV": {"r²SCAN+rVV10": 1.75, "HSE06-D3(BJ)": 1.84, "rev-vdW-DF2": 1.61, "RPBE": 1.67, "ωB97M-V on a cluster": 1.84}, "agreement": "The slab's 3 methods with dispersion span 0.23 eV, or 13% of r²SCAN+rVV10's value.", "zero_point_term_to_add_eV": {"r²SCAN+rVV10": -0.08}}, {"quantity": "saddle's energy from the gas", "definition": "The energy of saddle 1 less that of the reactants apart. It's negative where the saddle lies below the gas's level.", "eV": {"r²SCAN+rVV10": 0.05, "HSE06-D3(BJ)": 0.29, "rev-vdW-DF2": -0.02, "RPBE": 0.73, "ωB97M-V on a cluster": 0.32}, "agreement": "The slab's 3 methods with dispersion lie on both sides of zero, and span 0.31 eV. RPBE, without dispersion, has the same sign as r²SCAN+rVV10.", "zero_point_term_to_add_eV": {"r²SCAN+rVV10": 0.1}}, {"quantity": "reverse barrier", "definition": "The energy of saddle 1 less that of intermediate 1. It's the largest such rise on the way back from the path's end.", "eV": {"r²SCAN+rVV10": 1.52, "HSE06-D3(BJ)": 1.51, "rev-vdW-DF2": 1.29, "RPBE": 1.26, "ωB97M-V on a cluster": 1.72}, "agreement": "The slab's 3 methods with dispersion span 0.23 eV, or 15% of r²SCAN+rVV10's value.", "zero_point_term_to_add_eV": {"r²SCAN+rVV10": -0.01}}, {"quantity": "adsorption energy", "definition": "The energy of the adsorbed complex less that of the reactants apart. It's negative where the gas binds, before it reacts. Only places near the reacting sites were searched.", "eV": {"r²SCAN+rVV10": -1.7, "HSE06-D3(BJ)": -1.55, "rev-vdW-DF2": -1.63, "RPBE": -0.94, "ωB97M-V on a cluster": -1.53}, "agreement": "The slab's 3 methods with dispersion agree on the sign, and span 0.15 eV, or 9% of r²SCAN+rVV10's value. RPBE, without dispersion, has the same sign as r²SCAN+rVV10.", "zero_point_term_to_add_eV": {"r²SCAN+rVV10": 0.18}}, {"quantity": "reaction energy", "definition": "The energy of the products apart less that of the reactants apart. It's negative where the step releases energy. The surface after was relaxed from this path's end, and may not be in its lowest form.", "eV": {"r²SCAN+rVV10": -0.56, "HSE06-D3(BJ)": -0.38, "rev-vdW-DF2": -0.46, "RPBE": -0.04, "ωB97M-V on a cluster": -0.54}, "agreement": "The slab's 3 methods with dispersion agree on the sign, and span 0.18 eV, or 32% of r²SCAN+rVV10's value. RPBE, without dispersion, has the same sign as r²SCAN+rVV10.", "zero_point_term_to_add_eV": {"r²SCAN+rVV10": 0.0}}, {"quantity": "reaction energy to the lowest product found", "definition": "The same equation's energy, to the lowest product found, which was built from another form of it by exchanging the places of unlike groups on one or two atoms, and relaxed by DFT. No path to that product was calculated. This case's series take this value. Its route or site: by a relay. In it Ge49 is bonded to F85, O73, Ge42 and Ge41; Ge52 is bonded to H88, H78, Ge44 and Ge45; F85 is bonded to Ge49; H88 is bonded to Ge52.", "eV": {"r²SCAN+rVV10": -0.65, "HSE06-D3(BJ)": -0.47, "rev-vdW-DF2": -0.53, "RPBE": -0.13}, "agreement": "The slab's 3 methods with dispersion agree on the sign, and span 0.18 eV, or 28% of r²SCAN+rVV10's value. RPBE, without dispersion, has the same sign as r²SCAN+rVV10."}, {"quantity": "reaction energy before anything leaves", "definition": "The energy of the path's end less that of the reactants apart.", "eV": {"r²SCAN+rVV10": -1.02, "HSE06-D3(BJ)": -0.73, "rev-vdW-DF2": -0.85, "RPBE": -0.1, "ωB97M-V on a cluster": -0.9}, "agreement": "The slab's 3 methods with dispersion agree on the sign, and span 0.29 eV, or 28% of r²SCAN+rVV10's value. RPBE, without dispersion, has the same sign as r²SCAN+rVV10.", "zero_point_term_to_add_eV": {"r²SCAN+rVV10": 0.09}}, {"quantity": "desorption energy of what leaves", "definition": "The energy of the products apart less that of the path's end. It includes the surface's relaxation afterwards, and no barrier to it was searched for.", "eV": {"r²SCAN+rVV10": 0.46, "HSE06-D3(BJ)": 0.35, "rev-vdW-DF2": 0.39, "RPBE": 0.06, "ωB97M-V on a cluster": 0.37}, "agreement": "The slab's 3 methods with dispersion agree on the sign, and span 0.11 eV, or 24% of r²SCAN+rVV10's value. RPBE, without dispersion, has the same sign as r²SCAN+rVV10.", "zero_point_term_to_add_eV": {"r²SCAN+rVV10": -0.09}}], "rate_constants": {"about": "log₁₀ of rates in s⁻¹ over one saddle at one site, by harmonic transition-state theory. Each takes its method's energies, and r²SCAN+rVV10's quantum vibrations of the atoms that the zero-point terms cover, with those under 50 cm⁻¹ raised to that. The spread is that of the methods with dispersion. It isn't the whole error, since tunnelling, other paths, anharmonic motion and the other atoms' entropy are left out. None is given where a barrier is too low for the theory, or from a molecule that the method binds by under 3kT. They haven't been checked against measurements, and aren't rates of growth or etching.", "tables": [{"of": "From the adsorbed complex over saddle 1. The molecule can desorb instead, so this doesn't rank gases by how readily they react.", "rates": [{"celsius": 25, "log10_per_second": {"r²SCAN+rVV10": -15.0, "HSE06-D3(BJ)": -16.4, "rev-vdW-DF2": -12.6, "RPBE": -13.6, "ωB97M-V on a cluster": -16.5}, "spread_in_decades": 3.9}, {"celsius": 250, "log10_per_second": {"r²SCAN+rVV10": -2.6, "HSE06-D3(BJ)": -3.4, "rev-vdW-DF2": -1.2, "RPBE": -1.8, "ωB97M-V on a cluster": -3.4}, "spread_in_decades": 2.2}, {"celsius": 600, "log10_per_second": {"r²SCAN+rVV10": 4.1, "HSE06-D3(BJ)": 3.6, "rev-vdW-DF2": 4.9, "RPBE": 4.6, "ωB97M-V on a cluster": 3.6}, "spread_in_decades": 1.3}]}, {"of": "Backwards from intermediate 1 over saddle 1. The molecule can desorb instead, so this doesn't rank gases by how readily they react.", "rates": [{"celsius": 25, "log10_per_second": {"r²SCAN+rVV10": -12.8, "HSE06-D3(BJ)": -12.6, "rev-vdW-DF2": -8.9, "RPBE": -8.4, "ωB97M-V on a cluster": -16.0}, "spread_in_decades": 7.1}, {"celsius": 250, "log10_per_second": {"r²SCAN+rVV10": -1.6, "HSE06-D3(BJ)": -1.5, "rev-vdW-DF2": 0.6, "RPBE": 0.9, "ωB97M-V on a cluster": -3.5}, "spread_in_decades": 4.1}, {"celsius": 600, "log10_per_second": {"r²SCAN+rVV10": 4.3, "HSE06-D3(BJ)": 4.4, "rev-vdW-DF2": 5.6, "RPBE": 5.8, "ωB97M-V on a cluster": 3.2}, "spread_in_decades": 2.4}]}]}, "notes": ["Where two minima follow each other on the path, the saddle between them wasn't located. They can differ in conformation or in bonding."], "states": {"about": "All of these are r²SCAN+rVV10's, unless a key names another method. An atom's number is its place in the cell, and a bonded neighbour is any atom within about 1.3 times the sum of the covalent radii, which at a saddle can be a mere contact. Energies count from the surface before the step, with any arriving gas far away. An imaginary wavenumber is from DFT's curvature along a direction that the optimiser's model gave, so its size is roughly a lower limit. Stiff vibrations are the harmonic ones above 1300 cm⁻¹, of the atoms around the reacting bonds alone. A slab's gap and edges are those of the whole thin slab at its k-points, surface states and underside included, so they aren't the material's own. Those points omit Γ, so they can overstate even the slab's gap, and serve only to compare states. Where a molecule has no bound empty level, its LUMO is a state of its box. The dipole is the whole cell's, and is positive where its positive end is on top. Bader's charges are left out where their basins were doubtful, and on a slab with covalent bonds between like atoms, where their signs can mislead. Hirshfeld's are on another scale, and are usually several times smaller. ", "in_order": [{"state": "the surface before the step", "is": "a minimum", "lengths_Å": {"Ge49–Ge52": 2.51}, "stiff_vibrations_per_cm": [2062, 3757], "bonded_neighbours_Å": {"Ge49": "O73 1.80, Ge42 2.44, Ge41 2.45, Ge52 2.51", "Ge52": "H78 1.54, Ge44 2.44, Ge45 2.45, Ge49 2.51"}, "hirshfeld_charges_e": {"Ge49": 0.17, "Ge52": 0.06}, "gap_eV": {"r²SCAN+rVV10": 1.4, "HSE06-D3(BJ)": 1.77}, "band_edges_from_the_vacuum_eV": {"r²SCAN+rVV10": {"highest_filled": -5.08, "lowest_empty": -3.68}, "HSE06-D3(BJ)": {"highest_filled": -5.32, "lowest_empty": -3.55}}, "dipole_e_Å": -0.15}, {"state": "the first arriving gas", "is": "a molecule of HF", "lengths_Å": {"F85–H86": 0.92}, "stiff_vibrations_per_cm": [4055], "bonded_neighbours_Å": {"F85": "H86 0.92", "H86": "F85 0.92"}, "hirshfeld_charges_e": {"F85": -0.22, "H86": 0.22}, "homo_lumo_gap_eV": {"r²SCAN+rVV10": 9.72, "HSE06-D3(BJ)": 10.73}}, {"state": "the second arriving gas", "is": "a molecule of HF", "lengths_Å": {"F87–H88": 0.92}, "stiff_vibrations_per_cm": [4055], "bonded_neighbours_Å": {"F87": "H88 0.92", "H88": "F87 0.92"}, "hirshfeld_charges_e": {"F87": -0.22, "H88": 0.22}, "homo_lumo_gap_eV": {"r²SCAN+rVV10": 9.72, "HSE06-D3(BJ)": 10.73}}, {"state": "the adsorbed complex", "is": "a minimum off the path, the lowest that was found with the gas whole, which may lie at another site", "energy_eV": -1.7, "lengths_Å": {"F87–H86": 3.42, "F85–H86": 1.0, "F87–H88": 0.99, "H88–O83": 1.45, "H86–O73": 1.45}, "stiff_vibrations_per_cm": [2070, 2566, 2638, 3441], "bonded_neighbours_Å": {"O73": "H74 0.98, Ge49 1.83", "O83": "H84 0.97, Ge56 1.85", "F85": "H86 1.00", "H86": "F85 1.00", "F87": "H88 0.99", "H88": "F87 0.99"}, "hirshfeld_charges_e": {"O73": -0.25, "O83": -0.25, "F85": -0.2, "H86": 0.11, "F87": -0.2, "H88": 0.12}, "gap_eV": {"r²SCAN+rVV10": 1.39, "HSE06-D3(BJ)": 1.75}, "dipole_e_Å": -0.37}, {"state": "the path's start", "is": "a minimum", "energy_eV": -1.42, "lengths_Å": {"Ge49–F85": 3.61, "F87–H86": 3.31, "Ge52–H88": 3.17, "F85–H86": 0.99, "F87–H88": 0.97, "Ge49–Ge52": 2.5}}, {"state": "saddle 1", "is": "a saddle", "energy_eV": 0.05, "lengths_Å": {"Ge49–F85": 3.5, "F87–H86": 3.15, "Ge52–H88": 2.11, "F85–H86": 0.99, "F87–H88": 0.99, "Ge49–Ge52": 3.39}, "angles_deg": {"H86–F85–Ge49": 97, "Ge52–Ge49–F85": 120, "F85–H86–F87": 91, "H88–F87–H86": 138, "F87–H88–Ge52": 168, "Ge49–Ge52–H88": 46}, "stiff_vibrations_per_cm": [1977, 2650, 2695, 3541], "bonded_neighbours_Å": {"Ge49": "O73 1.77, Ge41 2.43, Ge42 2.44", "Ge52": "H78 1.56, Ge45 2.44, Ge44 2.45", "F85": "H86 0.99", "H86": "F85 0.99", "F87": "H88 0.99", "H88": "F87 0.99"}, "hirshfeld_charges_e": {"Ge49": 0.28, "Ge52": -0.02, "F85": -0.2, "H86": 0.12, "F87": -0.16, "H88": 0.08}, "gap_eV": {"r²SCAN+rVV10": 1.25, "HSE06-D3(BJ)": 1.63}, "dipole_e_Å": -0.23}, {"state": "intermediate 1", "is": "a minimum", "energy_eV": -1.48, "lengths_Å": {"Ge49–F85": 3.52, "F87–H86": 3.99, "Ge52–H88": 1.52, "F85–H86": 0.99, "F87–H88": 2.4, "Ge49–Ge52": 4.37}, "stiff_vibrations_per_cm": [2082, 2154, 2704, 3587], "bonded_neighbours_Å": {"Ge49": "F87 1.77, O73 1.78, Ge42 2.43, Ge41 2.44", "Ge52": "H88 1.52, H78 1.54, Ge44 2.44, Ge45 2.44", "F85": "H86 0.99", "H86": "F85 0.99", "F87": "Ge49 1.77", "H88": "Ge52 1.52"}, "hirshfeld_charges_e": {"Ge49": 0.32, "Ge52": 0.11, "F85": -0.2, "H86": 0.12, "F87": -0.24, "H88": -0.05}, "gap_eV": {"r²SCAN+rVV10": 1.49, "HSE06-D3(BJ)": 1.86}, "dipole_e_Å": -0.26, "other_bonds_since_the_reactants": "Ge49–F87 formed"}, {"state": "intermediate 2", "is": "a minimum", "energy_eV": -1.2, "lengths_Å": {"Ge49–F85": 3.29, "F87–H86": 1.54, "Ge52–H88": 1.52, "F85–H86": 0.96, "F87–H88": 2.43, "Ge49–Ge52": 4.38}, "other_bonds_since_the_reactants": "Ge49–F87 formed"}, {"state": "saddle 2", "is": "a saddle", "energy_eV": -0.32, "lengths_Å": {"Ge49–F85": 2.18, "F87–H86": 1.07, "Ge52–H88": 1.53, "F85–H86": 1.24, "F87–H88": 2.47, "Ge49–Ge52": 4.3}, "angles_deg": {"H86–F85–Ge49": 74, "Ge52–Ge49–F85": 72, "F85–H86–F87": 147, "H88–F87–H86": 74, "F87–H88–Ge52": 130, "Ge49–Ge52–H88": 53}, "imaginary_wavenumber_per_cm": 277, "stiff_vibrations_per_cm": [1904, 2082, 2142, 3757], "bonded_neighbours_Å": {"Ge49": "O73 1.78, F87 2.18, F85 2.18, Ge41 2.46, Ge42 2.47", "Ge52": "H88 1.53, H78 1.54, Ge45 2.43, Ge44 2.44", "F85": "H86 1.24, Ge49 2.18", "H86": "F87 1.07, F85 1.24", "F87": "H86 1.07, Ge49 2.18", "H88": "Ge52 1.53"}, "hirshfeld_charges_e": {"Ge49": 0.34, "Ge52": 0.11, "F85": -0.22, "H86": 0.12, "F87": -0.17, "H88": -0.06}, "gap_eV": {"r²SCAN+rVV10": 1.45, "HSE06-D3(BJ)": 1.83}, "dipole_e_Å": -0.31}, {"state": "the path's end", "is": "a minimum", "energy_eV": -1.02, "lengths_Å": {"Ge49–F85": 1.81, "F87–H86": 0.95, "Ge52–H88": 1.52, "F85–H86": 1.59, "F87–H88": 2.65, "Ge49–Ge52": 4.41}, "stiff_vibrations_per_cm": [2086, 2157, 3514, 3759], "bonded_neighbours_Å": {"Ge49": "O73 1.79, F85 1.81, Ge42 2.43, Ge41 2.44", "Ge52": "H88 1.52, H78 1.54, Ge45 2.43, Ge44 2.44", "F85": "Ge49 1.81", "H86": "F87 0.95", "F87": "H86 0.95", "H88": "Ge52 1.52"}, "hirshfeld_charges_e": {"Ge49": 0.32, "Ge52": 0.11, "F85": -0.2, "H86": 0.13, "F87": -0.2, "H88": -0.05}, "gap_eV": {"r²SCAN+rVV10": 1.49, "HSE06-D3(BJ)": 1.86}, "dipole_e_Å": -0.28}, {"state": "the surface after the step", "is": "a minimum", "lengths_Å": {"Ge49–F85": 1.77, "Ge52–H88": 1.53, "Ge49–Ge52": 4.32}, "stiff_vibrations_per_cm": [2081, 2144, 3770], "bonded_neighbours_Å": {"Ge49": "F85 1.77, O73 1.79, Ge42 2.44, Ge41 2.44", "Ge52": "H88 1.53, H78 1.54, Ge44 2.43, Ge45 2.44", "F85": "Ge49 1.77", "H88": "Ge52 1.53"}, "hirshfeld_charges_e": {"Ge49": 0.32, "Ge52": 0.11, "F85": -0.25, "H88": -0.05}, "gap_eV": {"r²SCAN+rVV10": 1.47, "HSE06-D3(BJ)": 1.84}, "band_edges_from_the_vacuum_eV": {"r²SCAN+rVV10": {"highest_filled": -5.11, "lowest_empty": -3.64}, "HSE06-D3(BJ)": {"highest_filled": -5.34, "lowest_empty": -3.5}}, "dipole_e_Å": -0.19}, {"state": "the leaving gas", "is": "a molecule of HF", "lengths_Å": {"F87–H86": 0.92}, "stiff_vibrations_per_cm": [4056], "bonded_neighbours_Å": {"H86": "F87 0.92", "F87": "H86 0.92"}, "hirshfeld_charges_e": {"H86": 0.22, "F87": -0.22}, "homo_lumo_gap_eV": {"r²SCAN+rVV10": 9.71, "HSE06-D3(BJ)": 10.73}}]}, "structures": {"about": "Positions in Å of the reacting groups and the atoms that hold them, with the vacuum along +z. The minima and saddles are r²SCAN+rVV10's. The slab is periodic in its plane, so two bonded atoms may be printed a cell apart.", "the path's start": "Ge41 4.31 4.16 13.99; Ge42 7.14 7.03 14.06; Ge44 6.99 1.48 14.06; Ge45 9.83 4.32 14.02; Ge49 6.21 5.08 15.23; Ge52 7.99 3.33 15.30; O73 5.72 5.33 16.98; H78 8.38 3.01 16.74; F85 2.98 5.36 16.83; H86 2.81 4.39 16.91; F87 5.69 2.86 17.47; H88 5.70 3.83 17.43", "saddle 1": "Ge41 4.23 4.11 13.96; Ge42 7.21 7.08 13.99; Ge44 7.06 1.53 14.08; Ge45 9.80 4.27 14.09; Ge49 5.67 5.62 15.20; Ge52 8.08 3.25 15.49; O73 4.76 6.77 16.19; H78 8.92 2.42 16.51; F85 2.60 5.22 16.83; H86 2.65 4.24 16.93; F87 5.78 4.38 17.21; H88 6.58 3.98 16.78", "saddle 2": "Ge41 4.22 4.15 14.06; Ge42 7.18 7.06 14.00; Ge44 7.02 1.46 14.05; Ge45 9.88 4.28 14.02; Ge49 5.57 5.75 15.34; Ge52 8.62 2.72 15.40; O73 4.35 6.79 16.10; H78 9.64 1.70 15.93; F85 6.87 6.13 17.05; H86 6.34 5.03 17.27; F87 5.69 4.26 16.92; H88 7.99 3.41 16.60", "the path's end": "Ge41 4.20 4.13 14.07; Ge42 7.17 7.09 13.97; Ge44 7.01 1.46 14.08; Ge45 9.87 4.27 14.03; Ge49 5.57 5.78 15.24; Ge52 8.67 2.65 15.40; O73 4.38 6.84 16.05; H78 9.73 1.60 15.76; F85 6.46 5.13 16.68; H86 5.96 3.70 17.16; F87 5.62 2.82 17.26; H88 8.17 3.26 16.71"}, "run_times": ["search for the step's paths with the learned potential PET-MAD and D3(BJ) (88 atoms): 3,415 s on 16 vCPUs (AMD EPYC).", "starts for a second search with the learned potential PET-MAD and D3(BJ) (88 atoms): 335 s on 8 vCPUs (AMD EPYC).", "searches for saddles and their ends with a learned potential, and not DFT (88 atoms): 202 s on one shared H100.", "single points on a second search's paths with the learned potential PET-MAD and D3(BJ) (88 atoms): 142 s on 4 vCPUs (AMD EPYC).", "search for the lowest product with the learned potential PET-MAD and D3(BJ), 2 runs (86 to 88 atoms): 221 to 238 s each on 16 vCPUs (AMD EPYC, Intel Xeon).", "first guesses at the step's saddles with the learned potential PET-MAD and D3(BJ) (86 atoms): 246 s on 16 vCPUs (AMD EPYC).", "relaxations with a learned potential, and not DFT (86 atoms): 11 s on one shared H100.", "checks of the proposed structures with the learned potential PET-MAD and D3(BJ) (86 atoms): 25 s on 8 vCPUs (Intel Xeon).", "search for adsorbed complexes with the learned potential PET-MAD and D3(BJ), 2 runs (88 atoms): 814 to 854 s each on 16 vCPUs (AMD EPYC).", "single points of a molecule or a capped cluster in HSE06-D3(BJ), ωB97M-V, r²SCAN+rVV10, in a triple-zeta basis, in PySCF (24 atoms): 320 s on 16 vCPUs (AMD EPYC).", "single points of a molecule or a capped cluster in HSE06-D3(BJ), ωB97M-V, r²SCAN+rVV10, in a triple-zeta basis, in PySCF, 2 runs (2 atoms): 10 s each on 8 vCPUs (AMD EPYC).", "single points of a molecule or a capped cluster in HSE06-D3(BJ), ωB97M-V, r²SCAN+rVV10, in a triple-zeta basis, in PySCF, 6 runs (26 to 28 atoms): 278 to 363 s each on 32 vCPUs (AMD EPYC, Intel Xeon)."]}